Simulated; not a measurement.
{"formula": "CsC4O3N2H4I", "space_group": "P-1", "property": "band gap", "method": {"name": "HSE06, without phonons or spin–orbit coupling, but for the values that name the coupling", "program": "dft", "known_error": "In our tests on 150 semiconductors to which it gave 1 to 4 eV, HSE06 missed the measured gap by 0.3 eV on average, and was up to about 1 eV too narrow in ionic ones."}, "notes": ["The change that spin–orbit coupling makes to the gap is from HSE06 made self-consistent with it.", "In our tests on 16 gaps under 4 eV, HSE06 with the coupling was 0.2 eV narrower than measured on average, and it can be 1 eV narrower in an ionic crystal.", "Coordinates of k are in the reciprocal axes of the conventional cell."], "structure": {"cell": {"a": 7.363, "b": 7.589, "c": 9.414, "alpha": 110.54, "beta": 101.26, "gamma": 95.92}, "sites": [["Cs", "2i", 0.1745, 0.4053, 0.289], ["C", "2i", 0.2413, 0.9198, 0.6582], ["C", "2i", 0.33, 1.0003, 0.8307], ["C", "2i", 0.359, 0.2279, 0.6487], ["C", "2i", 0.3866, 0.2132, 0.9063], ["O", "2i", 0.1521, 0.7568, 0.5882], ["O", "2i", 0.393, 0.3219, 0.5721], ["O", "2i", 0.4291, 0.2981, 0.0491], ["N", "2i", 0.2764, 0.037, 0.5801], ["N", "2i", 0.3973, 0.3097, 0.8097], ["H", "2i", 0.2411, 0.9489, 0.8935], ["H", "2i", 0.233, 0.9807, 0.4596], ["H", "2i", 0.4538, 0.454, 0.8598], ["H", "2i", 0.4603, 0.9427, 0.8461], ["I", "2i", 0.1328, 0.8417, 0.1605]], "relaxed_in": "r²SCAN", "starting_structure": "a measured one from the Crystallography Open Database"}, "values": {"band_gap_eV": 3.84, "gap_type": "indirect", "valence_top_at": "zone-boundary point k = (0.5, 0, −0.5)", "conduction_bottom_at": "zone-boundary point k = (0, 0, 0.5)", "least_direct_gap_eV": 3.87, "least_direct_gap_at": "zone-boundary point k = (0.5, 0, −0.5)", "band_gap_with_spin_orbit_eV": 3.61, "gap_type_with_spin_orbit": "direct, or nearly so", "least_direct_gap_with_spin_orbit_eV": 3.61}, "ground_state": {"method": "r²SCAN", "program": "dft", "energy_above_hull_meV_per_atom": 79, "band_gap_eV": 3.06, "band_gap_with_spin_orbit_eV": 2.85, "magnetic_order": "none"}, "run_times": {"this_property": ["HSE06 single point with band energies, 2 runs (30 atoms, 12 k-points): 26 s (bands at 2 k-points) and 33 s (bands at 6 k-points) on 16 vCPUs (AMD EPYC).", "HSE06+SOC single point with band energies (30 atoms, 12 k-points, bands at 2 k-points): 1.9 min on 32 vCPUs (AMD EPYC).", "Together these used 75 vCPU-minutes."]}}